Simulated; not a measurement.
{"formula": "TiPd4Au", "space_group": "Cmme", "property": "relaxed structure and formation energy", "method": {"name": "r²SCAN", "program": "dft", "known_error": "On alloys and other crystals with few anions or none in our tests, it missed measured formation enthalpies by 0.05 eV per atom and volumes by 1.5% on average. Its competing phases and elements may have used any of our builds. Put on one zero, their energies agreed within 0.13 meV per atom in nine of ten, but about one magnetic run in fifty ended in another state."}, "notes": ["A learned potential took the relaxation's first steps, and DFT finished it. No distortion of lower symmetry was looked for, except any that an order of spins or orbitals brings, so the crystal may be unstable against one.", "The values with spin–orbit coupling rest on a further run, with no atom moved. All the others leave it out.", "The hull is built from a list of measured and predicted phases of these elements, in the same method. Most of those were relaxed by a learned potential and then loosely by DFT, which in a few left the potential's cell as it was.", "In our tests the cohesive energies of 22 transition metals missed by 0.4 eV per atom on average, and a compound carries its elements' errors in proportion.", "The states at the Fermi level are averaged over about 0.1 eV.", "A label such as Pd1 counts that element's sites, in the structure's order.", "The formation energy is relative to ω-Ti (lower in r²SCAN than its usual form), fcc Pd (ferromagnetic in r²SCAN, unlike the real metal; the moments lower that metal by about 10 meV per Pd atom) and fcc Au.", "Our list of phases has no other structure of this formula, so none was compared."], "values": {"formation_energy_eV_per_atom": -0.441, "energy_above_hull_meV_per_atom": 50, "cohesive_energy_eV_per_atom": 4.53, "band_gap_eV": 0.0, "states_at_fermi_level_per_eV_per_atom": 0.64, "unenhanced_sommerfeld_coefficient_mJ_per_K2_per_mol_of_atoms": 1.5, "density_g_per_cm3": 12.14, "volume_Å3_per_atom": 15.28, "magnetic_order": "none", "formation_energy_with_spin_orbit_eV_per_atom": -0.447, "band_gap_with_spin_orbit_eV": 0.0, "states_at_fermi_level_with_spin_orbit_per_eV_per_atom": 0.64, "dimensions_of_bonding": 3, "is_polar": false, "nearest_neighbours_Å": {"Ti–Pd": 2.63, "Pd–Pd": 2.76, "Pd–Au": 2.77}, "neighbours": {"Ti": "9 Pd (1 at 2.63, 4 at 2.73 and 4 at 2.83 Å) and 3 Au (2 at 2.81 and 1 at 2.86 Å) [cuboctahedron]", "Pd1": "4 Pd (2 at 2.76 and 2 at 2.81 Å), 4 Au at 2.77 Å and 4 Ti at 2.83 Å [cuboctahedron]", "Pd2": "1 Ti at 2.63 Å, 10 Pd (4 at 2.76 and 6 at 2.82 Å) and 1 Au at 2.85 Å [cuboctahedron]", "Pd3": "2 Ti at 2.73 Å, 8 Pd (3 at 2.76, 3 at 2.81 and 2 at 2.82 Å) and 2 Au at 2.78 Å [cuboctahedron]", "Au": "9 Pd (4 at 2.77, 4 at 2.78 and 1 at 2.85 Å) and 3 Ti (2 at 2.81 and 1 at 2.86 Å) [cuboctahedron]"}, "shortest_distances_of_other_pairs_Å": {"Au–Au": 3.94}, "lowest_mixture_of_other_formulas": [{"formula": "Ti4Pd15Au", "space_group": "P4/mmm", "share_of_atoms": 0.69, "formation_energy_eV_per_atom": -0.567, "structure_is_from": "Alexandria"}, {"formula": "TiPd6Au5", "space_group": "Cmmm", "share_of_atoms": 0.207, "formation_energy_eV_per_atom": -0.308, "structure_is_from": "Alexandria"}, {"formula": "TiPd4Au4", "space_group": "I4/mmm", "share_of_atoms": 0.103, "formation_energy_eV_per_atom": -0.354, "structure_is_by_analogy": true}], "energy_above_that_mixture_meV_per_atom": 50}, "structure": {"cell": {"a": 5.625, "b": 7.82, "c": 8.337}, "sites": [["Ti", "4g", 0, 0.25, 0.1777], ["Pd", "4a", 0.25, 0, 0], ["Pd", "4g", 0, 0.25, 0.4926], ["Pd", "8l", 0.25, 0, 0.3316], ["Au", "4g", 0, 0.25, 0.8347]], "relaxed_in": "r²SCAN", "before_relaxation": {"source": "a calculated one from the Alexandria database", "space_group": "Cmme", "cell": {"a": 5.669, "b": 7.89, "c": 8.426}, "sites": [["Ti", "4g", 0, 0.25, 0.1771], ["Pd", "4a", 0.25, 0, 0], ["Pd", "4g", 0, 0.25, 0.4929], ["Pd", "8l", 0.25, 0, 0.3317], ["Au", "4g", 0, 0.25, 0.8347]]}}, "notes_on_the_results": {"notes": ["No lower state came from starting with parallel or opposed spins."]}, "run_times": {"relaxation_and_ground_state": ["The learned potential PET-MAD, first guess at the structure, which DFT may not use (12 atoms): 14 s on 4 vCPUs (AMD EPYC).", "r²SCAN single point, 7 runs (12 atoms): from 15 s (48 k-points, spin-polarised) to 70 s (180 k-points, spin-polarised, light settings) on 4 vCPUs (Intel Xeon), summing to 4.3 min.", "r²SCAN single point, 5 runs: from 14 s (12 atoms, 500 k-points) to 48 s (24 atoms, 120 k-points, spin-polarised, light settings) on 16 vCPUs, summing to 2.5 min.", "r²SCAN relaxation (12 atoms, 240 k-points, 5 steps): 18 s on 16 vCPUs (Intel Xeon).", "r²SCAN single point with band energies (12 atoms, 256 k-points, bands at 222 k-points): 10 s on 16 vCPUs (AMD EPYC).", "r²SCAN single point with density of states (12 atoms, 108 k-points, 864-point k-mesh for the density of states): 14 s on 16 vCPUs (Intel Xeon).", "r²SCAN+SOC single point with density of states (12 atoms, 108 k-points, 864-point k-mesh for the density of states): 23 s on 16 vCPUs (AMD EPYC).", "Together these used 76 vCPU-minutes."]}}